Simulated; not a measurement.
{"formula": "RbScP2S7", "space_group": "C2", "property": "effective masses", "method": {"name": "r²SCAN+rVV10 without spin–orbit coupling or phonons, as the bare bands' conductivity masses, averaged over each edge's carriers at 300 K", "program": "The DFT code and BoltzTraP2 26.3.1", "known_error": "In our tests against HSE06 with spin–orbit coupling, r²SCAN's mean masses were 8% off for the electrons of 12 semiconductors and 13% off for the holes of nine, which were mostly too light."}, "notes": ["A carrier's mass is the harmonic mean over directions.", "The distance to the next band is the least at one k-point, among the states within 0.1 eV of the edge.", "Coordinates of k are in the reciprocal axes of the conventional cell.", "The remaining notes are on the crystal's structure and ground state.", "The gap in r²SCAN+rVV10 is typically 20 to 30% too narrow, by our tests."], "values": {"electron_mass_mₑ": 0.85, "electron_masses_by_direction_mₑ": {"normal to the bc plane": 0.51, "along b": 0.74, "along c": 4.6}, "electron_density_of_states_mass_mₑ": 1.6, "effective_density_of_conduction_states_at_300_K_per_cm3": 5.2e+19, "conduction_bottom_at": "near k = (0.07, 0, −0.22)", "distance_to_the_next_conduction_band_eV": 0.39, "hole_mass_mₑ": 2.2, "hole_masses_by_direction_mₑ": {"at 7° from [10−1]": 1.3, "at 10° from [101]": 2.5, "along b": 5.1}, "hole_density_of_states_mass_mₑ": 2.6, "effective_density_of_valence_states_at_300_K_per_cm3": 1.1e+20, "valence_top_at": "Γ", "distance_to_the_next_valence_band_eV": 0.22}, "structure": {"cell": {"a": 8.711, "b": 9.855, "c": 6.413, "beta": 98.2}, "sites": [["Rb", "2a", 0, 0, 0], ["Sc", "2b", 0, 0.6114, 0.5], ["P", "4c", 0.1961, 0.2593, 0.5892], ["S", "2b", 0, 0.1287, 0.5], ["S", "4c", 0.1337, 0.4229, 0.7455], ["S", "4c", 0.1673, 0.6393, 0.2055], ["S", "4c", 0.2018, 0.7867, 0.6704]], "relaxed_in": "r²SCAN+rVV10", "starting_structure": "a calculated one from the Open Quantum Materials Database"}, "ground_state": {"method": "r²SCAN+rVV10", "program": "dft", "energy_above_hull_meV_per_atom": 0, "magnetic_order": "none"}, "run_times": {"this_property": ["r²SCAN+rVV10 single point with band energies, 5 runs (11 atoms, 36 k-points): from 9 s (bands at 72 k-points) to 18 s (bands at 320 k-points) on 16 vCPUs, summing to 72 s.", "r²SCAN+rVV10 single point with band energies (11 atoms, 36 k-points, bands at 1 k-point): 9 s on 4 vCPUs (Intel Xeon).", "BoltzTraP2, band interpolation and Boltzmann transport (11 atoms, 5 bands, 571 irreducible k-points): 6 s on 4 vCPUs (Intel Xeon).", "Together these used 20 vCPU-minutes."]}}